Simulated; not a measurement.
{"film": "amorphous In–Ga–Zn oxide (In:Ga:Zn = 2:2:1)", "defect": "one added H", "method": "Plane-wave PAW DFT in VASP 6.6.1, with the potentials In_d, Ga_d_GW, Zn, O and H, at 450 eV, in a periodic amorphous cell of about 72 metal atoms, made self-consistent at the one k-point (¼, ¼, ¼). Each run begins with a rough one in PBEsol, which in a charged cell gives a BRMIX warning, as it starts from neutral atoms. Every run is a single point at a structure that r²SCAN relaxed in our DFT code, in a cell that a learned potential had quenched. A defect's structure is a minimum from a search about one site. It needn't be the lowest there, nor its charge the stable one. The cell has one defect for about 100 O, and a uniform background cancels any charge. Its O are matched to the perfect film's by the least movement, which also names any vacant site, and a distance from the defect is from the nearest of that site and its H. r²SCAN and LAK are meta-GGAs, and HSE06 is a screened hybrid. A shift is a core electron's binding energy, as XPS sees it, less its element's mean in the perfect cell. An initial-state shift has no hole, and is that of the depth of r²SCAN's 1s level, for the metals too. A shift with the hole comes from the cost in total energy of taking an electron from one atom's O 1s, In 3d, Ga 2p or Zn 2p shell and out of the cell, while the valence electrons relax, without spin, and the atoms and the other core electrons are held. That cost less the 1s level's depth is set against its mean over eight O, or two atoms of that metal, drawn at random from the perfect cell, and the difference is added to the initial-state shift. A defect's cell is aligned with the perfect one on the levels of the half of the atoms that lie furthest from the defect. The atoms described are any hydroxyl's O, the nearest metal to any H on metal and, where electrons are trapped, the nearby metal or pair of metals whose spheres gain most s electrons in r²SCAN. Beside an H, those must also match the metals that hold the electrons in our DFT code. If that leaves no O or no metal, the most changed one is added, which is that within 4 Å whose 1s level the defect moves most, up or down. In, Ga and Zn count as bonded to O within 2.65, 2.35 and 2.5 Å, and to H within 2.45, 2.2 and 2.25, and H to O within 1.3.", "film's_making": "The film is modelled by 8 cubic, periodic and stoichiometric cells of 168 atoms, with no surface and no hydrogen of their own. A learned potential cooled each from a melt, at 10 K/ps from 1,900 to 700 K, at no pressure. r²SCAN relaxed the cells to zero pressure, though a cube keeps a shear stress of about 1 GPa, and aged them: it put a vacancy (neutral, and +2) or a proton at each O, or a hydride beside each metal atom, relaxed, undid that and relaxed again, and kept any form that was over 0.04 eV lower with no O–O or metal–metal bond. A wider search can still find lower ones. A sputtered or ALD film isn't made so, and its structure may differ.", "known_errors": "An initial-state shift can have the wrong sign beside a defect: in our first 450 or so defects, r²SCAN's hole added 0.4 to 1.0 eV at a hydroxyl, and took 0.3 to 1.0 eV from a metal with trapped electrons, 0.2 ± 0.1 from a hydride's metal and 0.1 ± 0.2 from an O beside a vacancy. Beside a charged defect that was alone, with no free carriers, the shifts would be roughly 0.2 eV higher for each positive charge and lower for each negative one, which can be 100% of them, and that isn't added. The few drawn atoms leave the zero of the shifts with a hole unsure by about 0.04 eV, or 8% of a shift of 0.5 eV. In five defects' cells, a cutoff of 600 eV or four k-points moved r²SCAN's shifts by at most 0.01 eV, or 2% of their mean size. Between gases, such shifts were within about 5% of those of PySCF with all electrons, though each metal had only two or three gases. No larger cell was tried, and no second code has repeated a film.", "lab_check": "Against hydroxyls' measured O 1s shifts in eight crystalline hydroxides and oxyhydroxides, r²SCAN's were 14% (0.16 eV) off on average, mostly too small, which passes our bar of 25%. LAK's and HSE06's were 12% off. In amorphous InGaZnO₄, ZnGa₂O₄ and ZnAl₂O₄, seven separations of O 1s from a metal's line, less the same in that metal's own oxide, were 92% (0.23 eV) off in r²SCAN, which misses that bar, though the sources themselves scatter by 0.1 to 0.3 eV. The shifts of metal–metal bonds in GaSe and InSe had the right sign and were 33% too small, but are too few for a test. No shift at a vacancy or a hydride was checked.", "series": "XPS shifts: added H atoms in amorphous In–Ga–Zn oxide (In:Ga:Zn = 2:2:1)", "cell": {"name": "cell 1, site 137", "atoms_with_no_defect": "In28 Ga28 Zn14 O98", "side_Å": 12.92, "film's_density_g/cm³": 5.88}, "charge": "+1", "hydrogen_is": "a hydroxyl", "atoms_within_4_Å_of_the_defect_or_described_below,_by_their_numbers_in_this_cell,_xyz_in_Å": "H 168: 0.00 0.00 0.00; O 89: 0.42 0.41 -0.78; O 100: -1.27 -1.17 1.10; O 107: -1.69 1.61 0.32; Ga 36: -0.78 1.66 -1.59; O 156: 1.65 1.08 1.54; Ga 37: -0.76 -2.42 -0.26; Zn 62: 2.38 0.87 -0.28; O 137: 1.16 -2.32 -0.40; Ga 46: 1.19 -1.43 -2.09; O 111: -0.64 -1.77 -2.08; In 9: -0.09 2.40 1.55; Ga 50: -2.59 0.21 1.22; O 103: 2.52 -0.09 -2.26; O 141: -0.39 1.05 3.20; Ga 30: 1.32 0.27 3.13; O 95: -1.88 0.70 -2.81; In 10: 2.49 -2.16 1.24; O 130: 0.66 2.34 -2.55; O 163: 1.20 -1.61 2.94; O 143: 3.64 -0.77 0.12; O 150: 0.83 3.75 0.19; In 24: -1.00 -2.34 2.96", "about_this_form": ["The film doesn't go back once this defect is undone, so its changes include a lasting rearrangement."], "atoms": [{"line": "O 1s of atom 89", "is": "a hydroxyl's O", "neighbours_(and_how_many_O_each_metal_has)": "Ga at 1.91 Å (5 O), Zn at 2.08 Å (5 O); H at 0.971 Å", "from_the_defect_Å": 0.97, "in_the_perfect_film": "Ga at 1.92 Å (5 O), Zn at 2.03 Å (5 O), In at 2.14 Å (6 O), In at 2.28 Å (6 O)", "moved_from_there_Å": 1.4, "initial-state_shift_in_r²SCAN_eV": 0.23, "of_which_the_change_from_the_perfect_film_eV": 0.62, "shift_with_the_hole_eV": {"r²SCAN": 0.95, "LAK": 1.04, "HSE06": 0.94}}, {"line": "Ga 2p of atom 46", "is": "the most changed metal within 4 Å", "neighbours": "O at 1.86, 1.87, 1.89 and 1.91 Å; nearest metal Ga at 2.85 Å", "from_the_defect_Å": 2.8, "in_the_perfect_film": "O at 1.83, 1.86, 1.87 and 1.88 Å; nearest metal Ga at 2.87 Å", "moved_from_there_Å": 0.14, "initial-state_shift_in_r²SCAN_eV": -0.1, "of_which_the_change_from_the_perfect_film_eV": -0.41, "shift_with_the_hole_eV": {"r²SCAN": -0.11, "LAK": -0.1, "HSE06": -0.11}}], "other_atoms_within_4_Å": {"columns": "the atom (and its neighbours), its distance from the defect in Å, its initial-state shift in r²SCAN, and the change in that from the perfect film, in eV", "rows": ["O 100 (InGa2) 2.05 0.08 0.09", "O 107 (InGa2Zn) 2.36 0.31 0.20", "Ga 36 (5 O) 2.42 -0.01 0.31", "O 156 (InGaZn) 2.50 -0.80 -0.26", "Ga 37 (5 O) 2.55 0.12 -0.27", "Zn 62 (5 O) 2.55 -0.24 -0.06", "O 137 (InGa2) 2.62 -0.05 -0.50", "O 111 (InGa2, was InGa3) 2.80 -0.35 -0.59", "In 9 (6 O) 2.86 -0.08 -0.14", "Ga 50 (4 O) 2.87 0.10 0.16", "O 103 (InGaZn2) 3.38 0.04 -0.47", "O 141 (InGa2) 3.39 -0.04 0.09", "Ga 30 (4 O) 3.41 -0.18 -0.03", "O 95 (In2GaZn, was InGaZn) 3.45 0.09 0.81", "In 10 (5 O) 3.52 0.19 -0.19", "O 130 (In2Ga, was In3Ga) 3.53 -0.67 -0.29", "O 163 (In2Ga2) 3.56 0.93 -0.07", "O 143 (InGaZn2) 3.72 -0.03 -0.13", "O 150 (In3, was In4) 3.84 -0.30 -0.06", "In 24 (6 O) 3.91 0.18 -0.02"]}, "initial-state_shifts_in_r²SCAN_of_the_cell's_97_O_other_than_a_hydroxyl's": {"mean_change_from_the_perfect_film_of_the_12_within_4_Å_eV": -0.1, "greatest_eV": {"here": 0.93, "at_the_same_sites_in_the_perfect_film": 1.0}, "number_over_+0.8_eV": {"here": 2, "at_the_same_sites_in_the_perfect_film": 2}}, "rough_addition_to_the_shifts_beside_the_defect_if_it_were_alone,_with_no_background_or_free_carriers,_as_a_point_charge_in_the_film's_calculated_static_permittivity_eV": 0.21, "mean_seconds_for_one_hole_on_16_vCPUs,_with_the_last_two_starting_from_r²SCAN's_orbitals": {"the start in PBEsol": 312, "r²SCAN": 540, "LAK": 670, "HSE06": 3090}, "run_times": ["r²SCAN ground state, with core levels and field gradients, in VASP, 2 runs (168 to 169 atoms): 695 to 822 s each on 16 vCPUs (Intel Xeon).", "single points with a core hole in r²SCAN, then LAK, then HSE06, in VASP, 2 runs (169 atoms): 4,045 to 5,181 s each on 16 vCPUs (AMD EPYC).", "LAK ground state, with core levels and field gradients, in VASP (169 atoms): 1,044 s on 16 vCPUs (AMD EPYC).", "HSE06 ground state, with core levels and field gradients, in VASP (169 atoms): 4,674 s on 16 vCPUs (AMD EPYC)."]}